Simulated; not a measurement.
{"formula": "La2RhPt4Sn3", "space_group": "P-4m2", "property": "optical response and colour of a metal", "method": {"name": "r²SCAN", "program": "dft", "known_error": "In our tests on 21 metals, its reflectance near 633 nm missed the measured one by 4 percentage points in the median, but by 19 to 28 in copper, TiN and AuAl₂, and in an earlier test by 38 in VN."}, "notes": ["The spectrum is that of independent particles, without local fields or spin–orbit coupling. The free electrons' damping isn't calculated, but taken as 0.1 eV. The transitions between bands are smeared by 0.1 eV, and their lifetimes, which would smooth peaks and dips, are left out.", "A reflectance is a flat surface's at normal incidence, and the colour is that of its mirror reflection in daylight. They and ε are means over polarisations. The film is free-standing and has that mean ε, and the sunlight is AM1.5G. The sphere is far smaller than the wavelength, and a value for a range is a mean over photon energy.", "r²SCAN misplaces the f levels of La, so the transitions from or to them are unreliable.", "The lowest plasmon is taken as the first energy at which ε₁ rises through zero with an ε₂ under 2, or under 5 if that zero is sharp. The strongest peak of energy loss can lie far higher. Over 8 eV ε₁ often grazes zero, so the plasmon can be many eV wide, and another zero could have counted. Its energy hasn't been tested against measurement."], "structure": {"cell": {"a": 4.181, "c": 12.309}, "sites": [["La", "2g", 0, 0.5, 0.2257], ["Rh", "1a", 0, 0, 0], ["Pt", "1c", 0.5, 0.5, 0.5], ["Pt", "1d", 0, 0, 0.5], ["Pt", "2g", 0, 0.5, 0.8458], ["Sn", "1b", 0.5, 0.5, 0], ["Sn", "2g", 0, 0.5, 0.6329]], "relaxed_in": "r²SCAN", "starting_structure": "a calculated one from the Alexandria database"}, "values": {"unscreened_plasma_energy_of_free_electrons_eV": 3.13, "least_unscreened_plasma_energy_over_polarisations_eV": 2.2, "polarisation_of_plasmon_and_onset": "across c", "lowest_plasmon_eV": 13.37, "interband_onset_eV": null, "reflectance_percent": {"450 nm": 42, "550 nm": 48, "633 nm": 51, "650 nm": 52}, "permittivity_at_633_nm": {"ε1": -0.48, "ε2": 16}, "interband_ε2": {"0.5 eV": 85, "0.75 eV": 49, "1 eV": 35, "1.25 eV": 26, "1.5 eV": 22, "2 eV": 15, "3 eV": 11, "5 eV": 8.4}, "plasmonic_quality_−ε1/ε2_at_633_nm": 0.03, "colour_CIELAB": {"L*": 75, "a*": -1, "b*": 7, "C*": 7}, "sunlight_absorbed_by_an_opaque_piece_percent": 44, "daylight_through_a_10_nm_film_percent": 30, "width_of_hyperbolic_range_eV": 0.0, "absorption_of_a_small_sphere_in_water_um2_per_um3": {"400 to 700 nm": 18, "700 to 1350 nm": 5.9}, "mean_interband_ε2_from_800_to_2500_nm": 39}, "ground_state": {"method": "r²SCAN", "program": "dft", "energy_above_hull_meV_per_atom": 112, "magnetic_order": "none"}, "notes_on_the_results": {"notes": ["The free electrons' plasma energy is 3.13 eV (3.5 across c and 2.2 along c). The plasmon is given for light polarised across c, where the crystal conducts best. That polarisation's ε₁ first rises through zero at 2.63 eV, but with an ε₂ of 11 that is too damped to count as a plasmon. The lowest zero that is sharp, or has little loss, is the plasmon at 13.37 eV.", "For light polarised across c, the ε₂ of the transitions between bands is already over 1 at 0.3 eV, the lowest energy that is looked at, so no onset is given. A clear window, in which it stays under 1 just above the plasmon, is looked for only where the plasmon lies under 5 eV.", "At 633 nm, by axis, ε is −2.5 + 14i across c and 3.6 + 19i along c.", "The absorption of a small sphere of it in water has no strong, clear peak between 0.5 and 5 eV, but rises to 61 μm² per μm³ by 5 eV. The sphere's plasmon needs ε₁ near −3.5 and a small ε₂.", "From 0.67 eV to 2.63 eV, ε₁ is negative for one polarisation and positive for another, and that is the widest of several such stretches. But to count as hyperbolic it has to be larger in size than ε₂ in both, and no such range is 0.05 eV wide. Within that stretch it comes nearest at 1.94 eV, where ε is −2.6 + 14i across c and 3.4 + 19i along c."]}, "run_times": {"this_property": ["r²SCAN single point with independent-particle optics (10 atoms, 288 k-points, 191 bands, k·p interpolation between the k-points): 2.8 min on 4 vCPUs (Intel Xeon)."]}}